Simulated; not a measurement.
{"formula": "Tl3Cr2SbSe6", "space_group": "C2/m", "property": "orbital make-up of the electronic states", "method": {"name": "r²SCAN+rVV10, with Löwdin's projections of the states", "program": "our DFT code", "known_error": "In our tests on 61 crystals, our DFT code and VASP agreed within 0.05 eV on a centre and 1 point on a share nine times in ten, but another choice of orbitals often changes a share by 10 to 60% of itself, and typically moves a centre by 0.1 eV, or by 0.3 for an early metal's d and 0.7 for a metal's p."}, "notes": ["Our DFT code projects the states on free atoms' orbitals, made orthogonal by Löwdin's method, and our own script averages over energy, so counts and shares are approximate.", "A shell's centre is the mean energy of the middle 80% of its filled states, over all its element's atoms, and its marks are the means around their 10% and 90% points. Its count includes its share of the bonds, so a formally empty shell has one too.", "Energies are from the Fermi level, and states are counted down to −17 eV. A shell may have gaps between its marks, so its centre is a mean and needn't be a level. Weight in a distant band can pull a mark far out, and the centre too.", "Densities of states are of both spins, and are converged to about 5%, except beside narrow peaks and in dips. Those at the Fermi level are averaged over about 0.1 eV, so beside a steep edge they take in its tail.", "The rest of the states lies in shells that aren't named, such as most elements' outer s, or in no orbital, as between the atoms. Most metals' empty p shells aren't projected on, so their neighbours' counts and shares take in part of that weight.", "These states are calculated without spin–orbit coupling, which would split Sb 5p, Se 4p and Tl 6p.", "The remaining notes are on the crystal's structure and ground state.", "Without a U, r²SCAN+rVV10 can turn an insulating sulfide or selenide with moments into a metal, as r²SCAN did GaV₄S₈ in our tests, though most such metals had no gap in HSE06 either.", "r²SCAN+rVV10 can give a metal moments that are too large, or that the real one lacks, and can choose the wrong order."], "structure": {"cell": {"a": 6.713, "b": 11.589, "c": 7.929, "beta": 106.4}, "sites": [["Tl", "2a", 0, 0, 0], ["Tl", "4g", 0, 0.344, 0], ["Cr", "4h", 0, 0.1669, 0.5], ["Sb", "2d", 0, 0.5, 0.5], ["Se", "4i", 0.2011, 0, 0.6845], ["Se", "8j", 0.244, 0.3199, 0.6913]], "relaxed_in": "r²SCAN+rVV10", "starting_structure": "a calculated one from the Alexandria database"}, "values": {"filled_shells": {"Tl 6s": {"electrons_per_atom": 1.8, "centre_eV": -5.65, "lower_mark_eV": -7.4, "upper_mark_eV": -2.1}, "Tl 6p": {"electrons_per_atom": 1.0, "centre_eV": null, "lower_mark_eV": null, "upper_mark_eV": -1.4}, "Cr 3d": {"electrons_per_atom": 4.7, "centre_eV": -2.77, "lower_mark_eV": -4.9, "upper_mark_eV": -1.6}, "Sb 5s": {"electrons_per_atom": 1.9, "centre_eV": -8.78, "lower_mark_eV": -13.7, "upper_mark_eV": -1.2}, "Sb 5p": {"electrons_per_atom": 2.4, "centre_eV": null, "lower_mark_eV": null, "upper_mark_eV": -2.5}, "Se 4p": {"electrons_per_atom": 4.6, "centre_eV": -3.39, "lower_mark_eV": -5.9, "upper_mark_eV": -1.5}}, "states_at_the_fermi_level_per_eV_per_atom": 0.081, "mean_states_per_eV_per_atom_in_ranges_from_the_fermi_level": {"−1.5 to 0 eV": 0.24, "−0.3 to 0 eV": 0.086, "0 to 0.3 eV": 0.22, "0 to 1.5 eV": 0.39}, "shares_at_the_fermi_level_percent": {"Cr 3d": 36, "Se 4p": 25, "Tl 6p": 24, "Sb 5s": 3, "Tl 6s": 2, "Sb 5p": 1, "the rest": 9}, "states_at_the_fermi_level_per_eV_per_atom_of_its_element": {"Tl 6s": 0.006, "Tl 6p": 0.076, "Cr 3d": 0.17, "Sb 5s": 0.032, "Sb 5p": 0.01, "Se 4p": 0.04}}, "ground_state": {"method": "r²SCAN+rVV10", "program": "our DFT code", "energy_above_hull_meV_per_atom": 20, "magnetic_order": "ferromagnetic"}, "notes_on_the_results": {"notes": ["Part of Tl 6p lies far down, among the s bands, which pull its lower mark down to −13.8 eV, and can pull its centre too, which comes out at −5.63 eV, so neither is given as a value.", "Part of Sb 5p lies far down, among the s bands, which pull its lower mark down to −12.6 eV, and can pull its centre too, which comes out at −5.24 eV, so neither is given as a value.", "Within 1.5 eV of the Fermi level the density of states, per eV and atom and averaged over about 0.1 eV, is highest (0.67) at the lower end of that range. Within 1.5 eV of the Fermi level it is lowest (0.063) at −0.05 eV."]}, "run_times": {"this_property": ["Our DFT code, r²SCAN+rVV10 single point with density of states (12 atoms, 245 k-points, 1,296-point k-mesh for the density of states, spin-polarised): 2.6 min on 16 vCPUs (Intel Xeon)."]}}